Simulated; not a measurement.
{"formula": "LuRu2", "space_group": "P6_3/mmc", "property": "electric field gradients and quadrupole couplings", "method": {"name": "r²SCAN", "program": "dft", "known_error": "In our tests on 74 crystals, none a known magnet or with a U, 83 quadrupole couplings lay typically 10% from the measured ones, but small ones can be far off, and in four salts with nearly degenerate d orbitals Fe's Mössbauer splittings were mostly 1.6 to 3 times too large."}, "notes": ["The gradients are for atoms at rest. Vzz is the tensor's principal value of largest size. A coupling is the size of eQVzz/h, for the isotope's tabulated quadrupole moment Q (Stone, IAEA, INDC(NDS)-0833, 2021). A site's number counts its element's sites in the structure's order.", "Spin–orbit coupling is left out, which can move the gradients at and beside Lu. In our tests it moved some heavy elements' by next to nothing, and Bi's in Bi₂Se₃ by over half."], "caution": "Some of these results are doubtful; see the notes after them.", "structure": {"cell": {"a": 5.177, "c": 8.783}, "sites": [["Lu", "4f", "1/3", "2/3", 0.067], ["Ru", "2a", 0, 0, 0], ["Ru", "6h", 0.8284, 0.6568, 0.25]], "relaxed_in": "r²SCAN", "starting_structure": "a calculated one from the Materials Project"}, "values": {"sites": {"Lu": {"Vzz_1e21_V_per_m2": -0.38, "asymmetry": 0.0, "Vzz_axis": "along c (towards a neighbouring Lu)", "isotope": "175Lu", "quadrupole_coupling_size_MHz": 32.5, "highest_NQR_line_MHz": 6.96}, "Ru1": {"Vzz_1e21_V_per_m2": -6.73, "asymmetry": 0.0, "isotope": "101Ru", "quadrupole_coupling_size_MHz": 74.8, "highest_NQR_line_MHz": 22.4}, "Ru2": {"Vzz_1e21_V_per_m2": null}}}, "ground_state": {"method": "r²SCAN", "program": "dft", "energy_above_hull_meV_per_atom": 0, "magnetic_order": "ferromagnetic", "kind_of_order_is_decided_in_this_method": false}, "notes_on_the_results": {"notes": ["The run for the nuclei lost most of the crystal's weak moments, so its values aren't those of the magnetic state.", "In 10²¹ V/m², Vzz comes out as +1.72 (asymmetry 0.45) at Ru2. That isn't given as a value, since it changes much with the k-points.", "At Lu, a coarser mesh of k-points changes the gradient by 15%.", "At Ru1, a coarser mesh of k-points may change the gradient by up to a quarter, or by 0.04 × 10²¹ V/m² where it is small.", "The remaining notes are on the crystal's structure and ground state.", "Learned potentials relaxed some other structures of this formula and put them higher, and DFT didn't calculate them, so one may still be lower.", "The magnetic order is undecided, since the lowest states are too close to rank with confidence. DFT often gives a metal weak moments that the real one lacks, so this one's may not be real."]}, "run_times": {"this_property": ["r²SCAN single point with electric field gradients, 2 runs (12 atoms, spin-polarised): 56 s (600 k-points) and 1.9 min (1,152 k-points) on 16 vCPUs (AMD EPYC)."]}}